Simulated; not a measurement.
{"formula": "HfTiGe2Sb2", "space_group": "P4mm", "property": "optical response and colour of a metal", "method": {"name": "r²SCAN", "program": "dft", "known_error": "In our tests on 21 metals, its reflectance near 633 nm missed the measured one by 4 percentage points in the median, but by 19 to 28 in copper, TiN and AuAl₂, and in an earlier test by 38 in VN."}, "notes": ["The spectrum is that of independent particles, without local fields or spin–orbit coupling. The free electrons' damping isn't calculated, but taken as 0.1 eV. The transitions between bands are smeared by 0.1 eV, and their lifetimes, which would smooth peaks and dips, are left out.", "A reflectance is a flat surface's at normal incidence, and the colour is that of its mirror reflection in daylight. They and ε are means over polarisations. The film is free-standing and has that mean ε, and the sunlight is AM1.5G. The sphere is far smaller than the wavelength, and a value for a range is a mean over photon energy.", "The lowest plasmon is taken as the first energy at which ε₁ rises through zero with an ε₂ under 2, or under 5 if that zero is sharp. The strongest peak of energy loss can lie far higher. Over 8 eV ε₁ often grazes zero, so the plasmon can be many eV wide, and another zero could have counted. Its energy hasn't been tested against measurement."], "structure": {"cell": {"a": 3.751, "c": 8.426}, "sites": [["Hf", "1a", 0, 0, 0], ["Ti", "1b", 0.5, 0.5, 0.4952], ["Ge", "2c", 0.5, 0, 0.2553], ["Sb", "1a", 0, 0, 0.6251], ["Sb", "1b", 0.5, 0.5, 0.8527]], "relaxed_in": "r²SCAN", "starting_structure": "a calculated one from the Open Quantum Materials Database"}, "values": {"unscreened_plasma_energy_of_free_electrons_eV": 4.21, "least_unscreened_plasma_energy_over_polarisations_eV": 2.46, "polarisation_of_plasmon_and_onset": "across c", "lowest_plasmon_eV": 17.88, "interband_onset_eV": null, "reflectance_percent": {"450 nm": 53, "550 nm": 53, "633 nm": 51, "650 nm": 49}, "permittivity_at_633_nm": {"ε1": 18, "ε2": 22}, "interband_ε2": {"0.5 eV": 21, "0.75 eV": 17, "1 eV": 17, "1.25 eV": 16, "1.5 eV": 16, "2 eV": 23, "3 eV": 21, "5 eV": 14}, "colour_CIELAB": {"L*": 78, "a*": -1, "b*": 0, "C*": 1}, "sunlight_absorbed_by_an_opaque_piece_percent": 48, "daylight_through_a_10_nm_film_percent": 17, "width_of_hyperbolic_range_eV": 0.0, "absorption_of_a_small_sphere_in_water_um2_per_um3": {"400 to 700 nm": 8.7, "700 to 1350 nm": 4.8}, "mean_interband_ε2_from_800_to_2500_nm": 17}, "ground_state": {"method": "r²SCAN", "program": "dft", "energy_above_hull_meV_per_atom": 17, "magnetic_order": "none"}, "notes_on_the_results": {"notes": ["The free electrons' plasma energy is 4.21 eV (4.8 across c and 2.5 along c). The plasmon is given for light polarised across c, where the crystal conducts best. That polarisation's ε₁ first rises through zero at 1.04 eV, but with an ε₂ of 19 that is too damped to count as a plasmon. The lowest zero that is sharp, or has little loss, is the plasmon at 17.88 eV.", "Up to 8 eV, the mean ε₂ of the transitions between bands has a local peak of 25 at 2.3 eV. For light polarised across c, the ε₂ of the transitions between bands is already over 1 at 0.3 eV, the lowest energy that is looked at, so no onset is given. A clear window, in which it stays under 1 just above the plasmon, is looked for only where the plasmon lies under 5 eV.", "The absorption of a small sphere of it in water has no strong, clear peak between 0.5 and 5 eV, but rises to 38 μm² per μm³ by 5 eV. The sphere's plasmon needs ε₁ near −3.5 and a small ε₂.", "From 0.41 eV to 1.04 eV, ε₁ is negative for one polarisation and positive for another, and that is the widest of several such stretches. But to count as hyperbolic it has to be larger in size than ε₂ in both, and no such range is 0.05 eV wide. Within that stretch it comes nearest at 0.77 eV, where ε is −17 + 21i across c and 16 + 20i along c."]}, "run_times": {"this_property": ["r²SCAN single point with independent-particle optics (6 atoms, 486 k-points, 94 bands, k·p interpolation between the k-points): 66 s on 4 vCPUs (AMD EPYC)."]}}